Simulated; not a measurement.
{"formula": "YPd4Au", "space_group": "F-43m", "property": "Bader charges", "method": {"name": "r²SCAN, with Bader's analysis of the density", "program": "our DFT code", "known_error": "In our tests on over 100 crystals, our DFT code's and VASP's mean charges of an element differed by 0.01 e in the median, and by about 0.3 e at most, in perchlorates, where our DFT code's match a calculation with all the electrons."}, "notes": ["A Bader charge is not an oxidation state: in a salt it's usually smaller, and in an alloy it also counts how the atoms share the space.", "Our own script averages the atoms' charges, and gives any maximum of the density on a bond between two like atoms of a non-metal or metalloid to those atoms.", "Electrons between the atoms, as in an electride, count as an atom's unless the density has a maximum there.", "The values leave out spin–orbit coupling."], "values": {"mean_charges_e": {"Y": 1.86, "Pd": -0.34, "Au": -0.5}, "mean_basin_volumes_Å3": {"Y": 14.3, "Pd": 16.9, "Au": 22.1}}, "structure": {"cell": {"a": 7.468}, "sites": [["Y", "4a", 0, 0, 0], ["Pd", "16e", 0.6246, 0.6246, 0.6246], ["Au", "4c", 0.25, 0.25, 0.25]], "relaxed_in": "r²SCAN", "starting_structure": "a calculated one from the Alexandria database"}, "ground_state": {"method": "r²SCAN", "program": "our DFT code", "energy_above_hull_meV_per_atom": 24, "magnetic_order": "none"}, "run_times": {"this_property": ["Our DFT code, r²SCAN single point with Bader charges (6 atoms, 1,024 k-points): 12 s on 4 vCPUs (AMD EPYC)."]}}